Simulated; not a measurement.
{"formula": "As2O3", "space_group": "P2_1/c", "property": "Bader charges", "method": {"name": "r²SCAN+rVV10, with Bader's analysis of the density", "program": "our DFT code", "known_error": "In our tests on over 100 crystals, our DFT code's and VASP's mean charges of an element differed by 0.01 e in the median, and by about 0.3 e at most, in perchlorates, where our DFT code's match a calculation with all the electrons."}, "notes": ["A Bader charge is not an oxidation state: in a salt it's usually smaller, and in an alloy it also counts how the atoms share the space.", "Our own script averages the atoms' charges, and gives any maximum of the density on a bond between two like atoms of a non-metal or metalloid to those atoms.", "The remaining notes are on the crystal's structure and ground state.", "The gap in r²SCAN+rVV10 is typically 20 to 30% too narrow, by our tests."], "structure": {"cell": {"a": 4.525, "b": 12.844, "c": 6.68, "beta": 127.92}, "sites": [["As", "4e", 0.1551, 0.1481, 0.1493], ["As", "4e", 0.2852, 0.099, 0.7413], ["O", "4e", -0.0006, 0.5997, 0.6564], ["O", "4e", 0.1408, 0.2176, 0.5678], ["O", "4e", 0.3129, 0.6399, 0.4491]], "relaxed_in": "r²SCAN+rVV10", "starting_structure": "a measured one from the Crystallography Open Database"}, "values": {"mean_charges_e": {"As": 1.83, "O": -1.22}, "mean_basin_volumes_Å3": {"As": 16.7, "O": 14.4}}, "ground_state": {"method": "r²SCAN+rVV10", "program": "our DFT code", "energy_above_hull_meV_per_atom": 0, "magnetic_order": "none"}, "run_times": {"this_property": ["Our DFT code, r²SCAN+rVV10 single point with Bader charges (20 atoms, 120 k-points): 15 s on 16 vCPUs (AMD EPYC)."]}}